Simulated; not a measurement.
{"formula": "Mg3Pd2Cu", "space_group": "P4/mmm", "property": "relaxed structure and formation energy", "method": {"name": "r²SCAN", "program": "dft", "known_error": "On alloys and other crystals with few anions or none in our tests, it missed measured formation enthalpies by 0.05 eV per atom and volumes by 1.5% on average. Its competing phases and elements may have used any of our builds. Put on one zero, their energies agreed within 0.13 meV per atom in nine of ten, but about one magnetic run in fifty ended in another state."}, "notes": ["A learned potential took the relaxation's first steps, and DFT finished it. No distortion of lower symmetry was looked for, except any that an order of spins or orbitals brings, so the crystal may be unstable against one.", "The hull is built from a list of measured and predicted phases of these elements, in the same method. Most of those were relaxed by a learned potential and then loosely by DFT, which in a few left the potential's cell as it was.", "In our tests the cohesive energies of 22 transition metals missed by 0.4 eV per atom on average, and a compound carries its elements' errors in proportion.", "The states at the Fermi level are averaged over about 0.1 eV.", "A label such as Mg1 counts that element's sites, in the structure's order.", "The formation energy is relative to hcp Mg, fcc Pd (ferromagnetic in r²SCAN, unlike the real metal; the moments lower that metal by about 10 meV per Pd atom) and fcc Cu."], "caution": "Some of these results are doubtful; see the notes after them.", "structure": {"cell": {"a": 3.121, "c": 9.58}, "sites": [["Mg", "1a", 0, 0, 0], ["Mg", "2g", 0, 0, 0.3355], ["Pd", "2h", 0.5, 0.5, 0.169], ["Cu", "1d", 0.5, 0.5, 0.5]], "relaxed_in": "r²SCAN", "before_relaxation": {"source": "a calculated one from the Alexandria database", "space_group": "P4/mmm", "cell": {"a": 3.167, "c": 9.61}, "sites": [["Mg", "1a", 0, 0, 0], ["Mg", "2g", 0, 0, 0.3349], ["Pd", "2h", 0.5, 0.5, 0.1695], ["Cu", "1d", 0.5, 0.5, 0.5]]}}, "values": {"formation_energy_eV_per_atom": -0.497, "energy_above_hull_meV_per_atom": 25, "cohesive_energy_eV_per_atom": 3.37, "band_gap_eV": 0.0, "states_at_fermi_level_per_eV_per_atom": 0.34, "unenhanced_sommerfeld_coefficient_mJ_per_K2_per_mol_of_atoms": 0.81, "density_g_per_cm3": 6.22, "volume_Å3_per_atom": 15.55, "magnetic_order": "none", "dimensions_of_bonding": 3, "is_polar": false, "nearest_neighbours_Å": {"Mg–Cu": 2.71, "Mg–Pd": 2.72}, "neighbours": {"Mg1": "8 Pd at 2.74 Å and 6 Mg (4 at 3.12 and 2 at 3.21 Å)", "Mg2": "4 Cu at 2.71 Å, 4 Pd at 2.72 Å and 6 Mg (4 at 3.12, 1 at 3.15 and 1 at 3.21 Å)", "Pd": "8 Mg (4 at 2.72 and 4 at 2.74 Å), 4 Pd at 3.12 Å and 1 Cu at 3.17 Å", "Cu": "8 Mg at 2.71 Å, 4 Cu at 3.12 Å and 2 Pd at 3.17 Å"}, "lowest_mixture_of_other_formulas": [{"formula": "MgPd", "space_group": "Pm-3m", "share_of_atoms": 0.5, "formation_energy_eV_per_atom": -0.717, "structure_is_from": "the Materials Project"}, {"formula": "MgCu2", "space_group": "Fd-3m", "share_of_atoms": 0.25, "formation_energy_eV_per_atom": -0.126, "structure_is_from": "the Materials Project"}, {"formula": "Mg2Pd", "space_group": "Fd-3m", "share_of_atoms": 0.25, "formation_energy_eV_per_atom": -0.528, "structure_is_from": "the Materials Project"}], "energy_above_that_mixture_meV_per_atom": 25}, "notes_on_the_results": {"notes": ["Another structure of this formula, one from Alexandria in space group Cmmm, lies 3 meV per atom above the crystal, which counts as a tie, and has nearly the same volume.", "No lower state came from starting with parallel spins."]}, "run_times": {"relaxation_and_ground_state": ["The learned potential PET-MAD, first guess at the structure, which DFT may not use (6 atoms): 12 s on 4 vCPUs (AMD EPYC).", "r²SCAN single point, 5 runs (6 atoms): from 6 s (384 k-points, light settings) to 12 s (972 k-points) on 4 vCPUs (Intel Xeon), summing to 44 s.", "r²SCAN relaxation (6 atoms, 392 k-points, 11 steps): 20 s on 4 vCPUs (AMD EPYC).", "r²SCAN relaxation (6 atoms, 972 k-points, 8 steps): 11 s on 16 vCPUs (AMD EPYC).", "r²SCAN single point with band energies (6 atoms, 486 k-points, bands at 234 k-points): 16 s on 4 vCPUs (Intel Xeon).", "Together these used 9.1 vCPU-minutes."]}}